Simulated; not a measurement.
{"formula": "MgInCrS4", "space_group": "Imma", "property": "effective masses", "method": {"name": "r²SCAN without spin–orbit coupling or phonons, as the bare bands' conductivity masses, averaged over each edge's carriers at 300 K", "program": "The DFT code and BoltzTraP2 26.3.1", "known_error": "We have no test on magnets, whose masses depend strongly on the functional."}, "notes": ["A carrier's mass is the harmonic mean over directions.", "The distance to the next band is the least at one k-point, among the states within 0.1 eV of the edge.", "Spin–orbit coupling on its heavy atoms can change the masses markedly.", "The moments are held in their order, which a real crystal may have lost at 300 K. Another order, even of nearly the same energy, can halve or double a heavy mass.", "The remaining notes are on the crystal's structure and ground state.", "r²SCAN can choose the wrong magnetic order, or give one to a crystal that really has none."], "caution": "The crystal's structure or ground state is in some doubt; see the notes after the results.", "structure": {"cell": {"a": 7.335, "b": 7.45, "c": 10.584}, "sites": [["Mg", "4e", 0, 0.25, 0.6246], ["In", "4a", 0, 0, 0], ["Cr", "4c", 0.25, 0.25, 0.25], ["S", "8h", 0, 0.0291, 0.2478], ["S", "8i", 0.2428, 0.25, 0.0199]], "relaxed_in": "r²SCAN", "starting_structure": "a calculated one from the Materials Project"}, "values": {"electron_mass_mₑ": 0.9, "electron_masses_by_direction_mₑ": {"along a": 0.59, "along b": 0.76, "along c": 2.9}, "electron_density_of_states_mass_mₑ": 1.5, "effective_density_of_conduction_states_at_300_K_per_cm3": 4.8e+19, "distance_to_the_next_conduction_band_of_its_spin_eV": 0.0, "hole_mass_mₑ": 1.2, "hole_masses_by_direction_mₑ": {"along b": 0.48, "along c": 3.2, "along a": 5.5}, "hole_density_of_states_mass_mₑ": 1.8, "effective_density_of_valence_states_at_300_K_per_cm3": 5.9e+19, "distance_to_the_next_valence_band_of_its_spin_eV": 0.04}, "ground_state": {"method": "r²SCAN", "program": "dft", "energy_above_hull_meV_per_atom": 24, "magnetic_order": "antiferromagnetic"}, "notes_on_the_results": {"notes": ["The magnetic cell is twice as large as the crystal's primitive cell. That folds the bands, so the next band can be the same one, brought from another wavevector.", "The remaining notes are on the crystal's structure and ground state.", "Without a U, the gap in r²SCAN of a compound with moments on an open d shell can be several times too narrow."]}, "run_times": {"this_property": ["r²SCAN single point with band energies, 7 runs (28 atoms, 64 k-points, spin-polarised): from 31 s (bands at 26 k-points) to 5.8 min (bands at 320 k-points) on 16 vCPUs (AMD EPYC), summing to 14 min.", "BoltzTraP2, band interpolation and Boltzmann transport (28 atoms, 24 bands, 588 irreducible k-points): 13 s on 4 vCPUs (Intel Xeon).", "Together these used 3.8 vCPU-hours."]}}